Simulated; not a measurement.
{"formula": "Tl2TiW3O12", "space_group": "R-3m", "property": "relaxed structure and formation energy", "method": {"name": "r²SCAN", "program": "our DFT code", "known_error": "On oxides and halides in our tests, it missed measured formation enthalpies by 0.07 eV per atom and volumes by 1% on average. Its competing phases and elements may have used any of our builds. Put on one zero, their energies agreed within 0.13 meV per atom in nine of ten, but about one magnetic run in fifty ended in another state."}, "notes": ["A learned potential took the relaxation's first steps, and DFT finished it. No distortion of lower symmetry was looked for, except any that an order of spins or orbitals brings, so the crystal may be unstable against one.", "The values with spin–orbit coupling rest on a further run, with no atom moved. All the others leave it out. In our tests on six compounds, our DFT code and VASP differed by 0.01 eV per atom on average in the coupling's effect on the formation energy.", "The hull is built from a list of measured and predicted phases of these elements, in the same method. Most of those were relaxed by a learned potential and then loosely by DFT, which in a few left the potential's cell as it was.", "In our tests the cohesive energies of 22 transition metals missed by 0.4 eV per atom on average, and a compound carries its elements' errors in proportion.", "Without spin–orbit coupling, which lowers free atoms of Tl, Pb, Bi and Po, the cohesive energy is too high.", "A label such as O1 counts that element's sites, in the structure's order.", "The formation energy is relative to hcp Tl, ω-Ti (lower in r²SCAN than its usual form), bcc W and O₂ molecules.", "The gap in r²SCAN is typically 20 to 30% too narrow, by our tests.", "With spin–orbit coupling a gap in r²SCAN is usually too narrow, so it needn't be nearer the real one than the gap without."], "structure": {"cell": {"a": 7.262, "c": 17.625}, "sites": [["Tl", "6c", 0, 0, 0.3502], ["Ti", "3a", 0, 0, 0], ["W", "9d", 0.5, 0, 0.5], ["O", "18h", 0.1227, 0.8773, 0.1884], ["O", "18h", 0.1255, 0.8745, 0.9356]], "relaxed_in": "r²SCAN", "before_relaxation": {"source": "a calculated one from the Alexandria database", "space_group": "R-3m", "cell": {"a": 7.383, "c": 17.861}, "sites": [["Tl", "6c", 0, 0, 0.3521], ["Ti", "3a", 0, 0, 0], ["W", "9d", 0.5, 0, 0.5], ["O", "18h", 0.1236, 0.8764, 0.189], ["O", "18h", 0.1248, 0.8752, 0.9359]]}}, "values": {"formation_energy_eV_per_atom": -2.279, "energy_above_hull_meV_per_atom": 26, "cohesive_energy_eV_per_atom": 5.99, "band_gap_eV": 2.96, "gap_is_direct": false, "least_direct_gap_eV": 2.99, "density_g_per_cm3": 7.43, "volume_Å3_per_atom": 14.91, "magnetic_order": "none", "formation_energy_with_spin_orbit_eV_per_atom": -2.247, "band_gap_with_spin_orbit_eV": 2.8, "least_direct_gap_with_spin_orbit_eV": 2.94, "dimensions_of_bonding": 3, "is_polar": false, "nearest_neighbours_Å": {"W–O": 1.87, "Ti–O": 1.94, "Tl–O": 2.98}, "neighbours": {"Tl": "9 O (3 at 2.98, 3 at 3.24 and 3 at 3.48 Å) [6 more O at 3.76 Å]", "Ti": "6 O at 1.94 Å [TiO₆ octahedron]", "W": "6 O (2 at 1.87 and 4 at 1.92 Å) [WO₆ octahedron]", "O1": "2 W at 1.92 Å (142° apart) and 2 Tl at 3.24 and 3.48 Å", "O2": "1 W at 1.87 Å, 1 Ti at 1.94 Å (W–O–Ti 142°) and 1 Tl at 2.98 Å"}, "shortest_distances_of_other_pairs_Å": {"Ti–W": 3.61, "W–W": 3.63, "Tl–W": 3.86}, "lowest_mixture_of_other_formulas": [{"formula": "Tl2W4O13", "space_group": "P1", "share_of_atoms": 0.528, "formation_energy_eV_per_atom": -2.138, "structure_is_by_analogy": true}, {"formula": "Tl2W2O7", "space_group": "P2_1/c", "share_of_atoms": 0.306, "formation_energy_eV_per_atom": -1.999, "structure_is_by_analogy": true}, {"formula": "TiO2", "space_group": "I4_1/amd", "share_of_atoms": 0.167, "formation_energy_eV_per_atom": -3.326, "structure_is_from": "the Materials Project"}], "energy_above_that_mixture_meV_per_atom": 14}, "notes_on_the_results": {"notes": ["Through its 9 O, Tl shares faces with 3 W, edges with 3 Tl, and corners with 3 Ti and 6 W. Through its 6 O, Ti shares corners with 6 Tl and 6 W. Through its 6 O, W shares faces with 2 Tl, and corners with 4 Tl, 2 Ti and 4 W (W–O–W 142°).", "The crystal lies 26 meV per atom above another structure of this formula, one built by analogy with a form of Tl₂TiTe₃O₁₂, in space group C2. That structure has a formation energy of −2.305 eV per atom and 15.2 Å³ per atom, and is listed with 18 atoms in its primitive cell. On its own mesh of k-points, that structure's gap is 3.3 eV in r²SCAN.", "The TiO₂ in the mixture lies 14 meV per atom below its usual form, which is in space group P4_2/mnm (COD 9001681).", "No moments survive from a start with parallel spins.", "The band gap is indirect, from a point near k = (0.24, 0.38, 1) to Γ. The least direct gap lies at a point near k = (0.35, 0.35, 0). Here k is in the reciprocal axes of the conventional cell."]}, "run_times": {"relaxation_and_ground_state": ["The learned potential PET-MAD, first guess at the structure, which DFT may not use (18 atoms): 16 s on 4 vCPUs (AMD EPYC).", "Our DFT code, r²SCAN single point, 2 runs (18 atoms): 8 s (3×3×3 k-mesh) and 18 s (50 k-points, spin-polarised) on 4 vCPUs (Intel Xeon).", "Our DFT code, r²SCAN relaxation (18 atoms, 50 k-points, 7 steps): 24 s on 4 vCPUs (Intel Xeon).", "Our DFT code, r²SCAN relaxation (18 atoms, 5×5×5 k-mesh, 2 steps): 9 s on 16 vCPUs (Intel Xeon).", "Our DFT code, r²SCAN single point with band energies, 2 runs (18 atoms, 50 k-points): 19 s (bands at 33 k-points) and 27 s (bands at 36 k-points) on 4 vCPUs (Intel Xeon).", "Our DFT code, r²SCAN+SOC single point with band energies, 2 runs (18 atoms, 3×3×3 k-mesh): 6 s (with a search for the band edges over many further k-points) and 13 s (bands at 10 k-points) on 16 vCPUs (Intel Xeon).", "Together these used 15 vCPU-minutes."]}}